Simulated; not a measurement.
{"material": "amorphous SiO₂/largely crystalline HfO₂ with an oxide layer of 75% W and 25% Rb", "family": "dipole layers between amorphous silica and largely crystalline hafnia", "design": {"dopant": "W", "codopant": "Rb", "share": 25}, "added_cations_1e14_per_cm2": {"Rb": 1.81, "W": 5.44}, "method": "Learned potentials made this structure. NEP89 quenched the two films, and PET-MAD relaxed them, and then, with every mass set to 25 u, melted the middle of the stack at 5000 K, held it at 3200 K for 4.5 ps, cooled it to 1400 K in 9 ps and then to 100 K, and relaxed it. r²SCAN at 500 eV (PAW, Γ point, dipole correction) then relaxed it for up to 12 steps, towards 0.12 eV/Å. Atoms tagged 0 stayed where the potentials put them, and those tagged 2 moved as one body. The undoped stacks' and crystalline oxides' values were calculated beforehand in the DFT code, with the same PAW files. A threshold shift is the vacuum step of a blank, which is the same stack with a layer of HfO₂, less this stack's.", "check_against_measurements": "This method missed its check: for six elements, differences between mean shifts were 0.32 V off, where 0.25 was allowed and predicting no change gives 0.44. That supports a large change's direction, and not its size. The other quantities are unchecked. No measured shift was compared for Rb. No measured shift was compared for W.", "limits": "There is no silicon channel, gate metal or fixed charge, and the layer was put at the interface by hand. The potentials have no explicit long-range electrostatics. PET-MAD's energies favour large dipoles more than r²SCAN's do, so it probably exaggerates differences between layers. The slab's free faces can set its gap. The melt's height is fixed by an assumed volume for each oxide, which the added thickness mostly repeats.", "note": "This is one small glass. Its step scatters from glass to glass by 0.6 to 1.2 V, depending on the layer, so only the mean of many is a prediction. A state's shares are as the DFT code divides it among the atoms, and another division would give other shares.", "zero_of_the_shifts": "The blank only adds HfO₂ to HfO₂, which should shift nothing, yet its vacuum step lies 0.26 ± 0.05 V from that of the stack with no layer, for an unknown cause. So the zero of these shifts is unsure by about that much, and those from the blank were mostly more negative than the measured ones.", "threshold_shift_of_all_cells_V": {"mean": -0.943, "standard_error": 0.091, "cells": 125, "mean_from_the_stack_with_no_layer": -0.665}, "r2SCAN": {"vacuum_step_hafnia_less_silica_eV": -0.555, "slab_gap_eV": 3.017, "highest_filled_state_shares": {"O": 0.92, "Si": 0.06, "Hf": 0.0, "W": 0.0, "Rb": 0.02}, "lowest_empty_state_shares": {"O": 0.4, "Si": 0.01, "Hf": 0.06, "W": 0.53, "Rb": 0.0}, "threshold_shift_V": -1.037, "largest_force_left_eV_per_angstrom": 0.119, "dopants": {"Rb": {"effective_coordination_number": 4.97, "oxygen_bond_angstrom": 2.854, "share_of_its_oxygens_on_Si": 0.33, "share_of_its_oxygens_on_Hf": 0.22}, "W": {"effective_coordination_number": 4.36, "oxygen_bond_angstrom": 1.825, "share_of_its_oxygens_on_Si": 0.12, "share_of_its_oxygens_on_Hf": 0.65}}, "Si_O_Si_bridges": 45, "oxygens_on_one_Si": 5, "O_O_bonds": 0}, "structure_from_the_learned_potentials": {"cell_angstrom": [10.5, 10.5, 30.0], "elements": "O O O Si O Si O Si O O O Si Si O Si O Si O O Si O O O Si Si O O O Si Si O Si O Si O Si O Si O Si O O Si O Si O O O O Si O O O O O O O O O O Si O Si O Si O O O O O Si O O O O O Hf O Hf Hf Hf Hf O O O O Hf O O Hf O O Hf O O Hf O O Hf O O O Hf O O O O Hf O Hf Hf O O O Hf O Hf O Hf O Hf O O Hf O O O O O O O O O O Hf Hf O Hf O Hf O O Hf O O O W O O W O Rb W O O O O O O Rb O W W O O W O O O O O", "tags": "000101100101110000010110110111000110101010011011010010101100001101010001111121112211212122222212221121112121221222111212111222212112112122122112111111111111111111111111111", "positions_angstrom": [[5.747, 2.725, 7.471], [1.735, 3.892, 5.502], [0.318, 4.396, 7.649], [6.232, 3.1, 8.95], [6.294, 5.914, 7.331], [4.532, 3.843, 11.314], [9.62, 5.244, 10.036], [0.259, 4.372, 6.021], [9.318, 0.576, 5.24], [5.453, 4.432, 18.3], [5.131, 6.697, 5.235], [9.634, 8.528, 11.156], [0.126, 5.37, 8.903], [1.688, 8.22, 12.946], [8.843, 1.992, 5.901], [10.344, 5.91, 5.618], [7.461, 5.685, 8.433], [9.013, 8.357, 5.88], [1.593, 8.544, 7.604], [6.625, 9.143, 10.874], [6.5, 4.325, 5.28], [5.677, 9.096, 9.557], [9.949, 9.907, 12.012], [5.953, 2.95, 5.882], [1.566, 7.979, 9.122], [6.111, 7.878, 11.773], [3.918, 0.04, 8.467], [8.688, 3.378, 17.449], [8.979, 5.95, 12.851], [4.254, 8.97, 8.814], [9.634, 3.344, 5.411], [9.035, 6.769, 6.082], [1.346, 0.962, 8.273], [9.274, 2.905, 12.927], [7.957, 2.343, 12.201], [6.416, 5.857, 5.702], [0.306, 8.468, 10.017], [2.049, 9.017, 6.122], [6.8, 1.856, 9.821], [10.226, 0.905, 8.304], [6.939, 6.407, 9.781], [4.352, 7.884, 7.574], [3.193, 3.701, 6.23], [1.38, 6.369, 8.94], [6.4, 6.33, 11.315], [0.735, 9.336, 5.264], [3.014, 8.39, 9.744], [3.134, 3.794, 11.976], [9.304, 1.963, 7.47], [6.68, 1.692, 11.436], [8.743, 6.346, 7.655], [9.842, 10.011, 7.577], [9.654, 4.478, 12.876], [4.4, 3.028, 5.317], [8.187, 8.822, 10.489], [3.531, 5.275, 6.711], [5.133, 5.39, 11.584], [4.934, 3.701, 9.709], [7.236, 1.981, 5.566], [2.794, 10.474, 6.229], [9.833, 9.723, 5.977], [7.792, 6.409, 5.127], [0.126, 0.758, 11.34], [10.482, 2.063, 12.262], [3.943, 6.858, 6.337], [9.948, 0.98, 9.897], [7.516, 4.09, 8.75], [9.662, 7.227, 12.121], [2.828, 7.73, 5.524], [3.059, 2.506, 7.352], [2.815, 0.906, 7.582], [6.543, 0.074, 11.656], [6.75, 2.007, 18.737], [2.803, 8.505, 17.321], [0.725, 1.813, 16.342], [8.433, 10.355, 14.886], [0.505, 5.63, 24.442], [3.746, 6.149, 18.997], [9.631, 4.575, 18.873], [0.348, 1.695, 20.703], [2.256, 8.294, 23.338], [7.504, 5.63, 24.442], [0.516, 3.217, 19.237], [6.741, 7.681, 16.33], [7.506, 6.883, 22.859], [2.344, 7.91, 21.121], [9.254, 8.294, 23.341], [1.395, 6.394, 15.923], [7.503, 4.159, 23.055], [5.752, 3.043, 23.345], [0.504, 9.409, 23.055], [9.253, 4.482, 24.87], [7.506, 0.378, 24.448], [7.502, 1.632, 22.867], [6.122, 0.576, 20.867], [0.504, 0.377, 24.449], [5.759, 9.731, 24.87], [2.254, 4.48, 24.872], [7.651, 6.267, 20.729], [4.029, 6.2, 16.462], [7.507, 9.411, 23.051], [7.767, 4.238, 19.754], [5.645, 6.46, 17.731], [8.977, 0.724, 17.092], [5.749, 1.675, 24.821], [5.959, 8.343, 21.24], [2.253, 6.923, 24.81], [7.48, 2.236, 20.658], [5.754, 6.925, 24.812], [4.003, 5.63, 24.441], [4.143, 1.311, 20.753], [4.001, 4.157, 23.052], [9.252, 9.729, 24.873], [9.256, 1.673, 24.821], [7.568, 9.602, 20.524], [7.062, 5.299, 16.593], [1.888, 2.123, 17.988], [2.252, 1.67, 24.823], [4.29, 7.53, 20.496], [5.752, 4.484, 24.867], [1.14, 6.302, 20.806], [5.5, 3.026, 21.167], [9.091, 8.276, 16.535], [2.252, 3.04, 23.347], [0.504, 6.882, 22.857], [4.005, 6.883, 22.857], [2.257, 9.728, 24.868], [2.261, 2.156, 21.323], [9.257, 6.923, 24.814], [7.534, 9.531, 18.618], [8.809, 8.121, 21.172], [0.504, 1.63, 22.865], [3.671, 2.568, 19.236], [2.507, 4.959, 20.985], [9.252, 3.042, 23.346], [4.232, 4.388, 20.077], [4.001, 1.631, 22.865], [5.757, 8.294, 23.338], [1.12, 6.159, 18.767], [4.006, 0.377, 24.448], [4.009, 9.41, 23.054], [2.31, 4.16, 17.278], [7.492, 9.648, 16.708], [0.504, 4.157, 23.055], [5.035, 8.21, 18.685], [5.44, 9.948, 16.734], [1.759, 9.907, 13.264], [5.52, 5.83, 20.801], [3.218, 0.772, 17.21], [2.363, 5.957, 17.27], [9.564, 5.732, 17.183], [3.2, 6.116, 13.616], [3.969, 9.712, 17.807], [1.152, 0.754, 19.175], [7.371, 6.757, 18.891], [8.884, 0.654, 20.555], [6.289, 2.624, 16.111], [3.329, 10.206, 13.896], [7.503, 5.717, 12.309], [3.991, 2.341, 14.517], [8.839, 6.378, 14.445], [8.412, 6.652, 16.192], [6.878, 3.368, 17.548], [0.558, 10.419, 14.576], [9.683, 5.705, 20.581], [9.744, 1.001, 15.509], [1.702, 0.352, 11.606], [9.313, 2.972, 21.301], [9.217, 2.486, 14.522], [5.449, 2.589, 11.984], [3.784, 10.135, 19.644]]}, "structure_after_r2SCAN": {"cell_angstrom": [10.5, 10.5, 30.0], "elements": "O O O Si O Si O Si O O O Si Si O Si O Si O O Si O O O Si Si O O O Si Si O Si O Si O Si O Si O Si O O Si O Si O O O O Si O O O O O O O O O O Si O Si O Si O O O O O Si O O O O O Hf O Hf Hf Hf Hf O O O O Hf O O Hf O O Hf O O Hf O O Hf O O O Hf O O O O Hf O Hf Hf O O O Hf O Hf O Hf O Hf O O Hf O O O O O O O O O O Hf Hf O Hf O Hf O O Hf O O O W O O W O Rb W O O O O O O Rb O W W O O W O O O O O", "tags": "000101100101110000010110110111000110101010011011010010101100001101010001111121112211212122222212221121112121221222111212111222212112112122122112111111111111111111111111111", "positions_angstrom": [[5.747, 2.725, 7.471], [1.735, 3.892, 5.502], [0.318, 4.396, 7.649], [6.26, 3.076, 8.949], [6.294, 5.914, 7.331], [4.607, 3.81, 11.307], [9.635, 5.204, 10.029], [0.259, 4.372, 6.021], [9.318, 0.576, 5.24], [5.841, 4.448, 18.08], [5.131, 6.697, 5.235], [9.665, 8.558, 11.101], [0.16, 5.349, 8.921], [1.835, 8.215, 12.784], [8.843, 1.992, 5.901], [10.344, 5.91, 5.618], [7.461, 5.685, 8.433], [9.013, 8.357, 5.88], [1.593, 8.544, 7.604], [6.647, 9.144, 10.865], [6.5, 4.325, 5.28], [5.69, 9.104, 9.551], [10.01, 9.91, 11.968], [5.953, 2.95, 5.882], [1.585, 7.976, 9.115], [6.13, 7.88, 11.76], [3.918, 0.04, 8.467], [9.1, 3.396, 17.25], [9.107, 5.946, 12.754], [4.266, 8.973, 8.815], [9.634, 3.344, 5.411], [9.035, 6.769, 6.082], [1.346, 0.962, 8.273], [9.409, 2.899, 12.869], [8.081, 2.286, 12.185], [6.416, 5.857, 5.702], [0.309, 8.508, 9.941], [2.049, 9.017, 6.122], [6.863, 1.839, 9.803], [10.226, 0.905, 8.304], [6.977, 6.408, 9.789], [4.352, 7.884, 7.574], [3.193, 3.701, 6.23], [1.401, 6.361, 8.957], [6.457, 6.332, 11.333], [0.735, 9.336, 5.264], [3.032, 8.378, 9.739], [3.195, 3.726, 11.93], [9.304, 1.963, 7.47], [6.783, 1.682, 11.426], [8.743, 6.346, 7.655], [9.842, 10.011, 7.577], [9.746, 4.467, 12.694], [4.4, 3.028, 5.317], [8.202, 8.837, 10.463], [3.531, 5.275, 6.711], [5.22, 5.349, 11.573], [4.962, 3.664, 9.699], [7.236, 1.981, 5.566], [2.794, 10.474, 6.229], [9.833, 9.723, 5.977], [7.792, 6.409, 5.127], [0.191, 0.746, 11.287], [10.614, 2.06, 12.192], [3.943, 6.858, 6.337], [9.936, 0.987, 9.882], [7.516, 4.09, 8.75], [9.745, 7.224, 11.995], [2.828, 7.73, 5.524], [3.059, 2.506, 7.352], [2.815, 0.906, 7.582], [6.584, 0.072, 11.648], [7.147, 2.046, 18.516], [3.156, 8.475, 17.172], [1.11, 1.912, 16.129], [8.733, 10.487, 14.73], [0.942, 5.687, 24.209], [4.17, 6.177, 18.776], [10.019, 4.581, 18.698], [0.772, 1.757, 20.477], [2.693, 8.351, 23.104], [7.941, 5.688, 24.209], [0.954, 3.267, 19.02], [7.117, 7.712, 16.15], [7.942, 6.94, 22.625], [2.762, 7.975, 20.902], [9.691, 8.351, 23.107], [1.747, 6.439, 15.752], [7.939, 4.216, 22.821], [6.188, 3.1, 23.111], [0.94, 9.466, 22.821], [9.69, 4.54, 24.636], [7.942, 0.435, 24.215], [7.939, 1.689, 22.633], [6.541, 0.621, 20.658], [0.941, 0.434, 24.215], [6.196, 9.788, 24.636], [2.691, 4.538, 24.639], [8.054, 6.355, 20.492], [4.423, 6.266, 16.241], [7.944, 9.469, 22.818], [8.153, 4.281, 19.533], [6.016, 6.484, 17.532], [9.416, 0.702, 16.982], [6.186, 1.732, 24.588], [6.407, 8.348, 20.998], [2.689, 6.98, 24.577], [7.894, 2.296, 20.432], [6.191, 6.983, 24.579], [4.44, 5.687, 24.207], [4.572, 1.351, 20.528], [4.438, 4.214, 22.819], [9.689, 9.786, 24.639], [9.693, 1.73, 24.588], [7.988, 9.67, 20.296], [7.452, 5.314, 16.411], [2.307, 2.172, 17.776], [2.688, 1.728, 24.59], [4.703, 7.527, 20.312], [6.188, 4.542, 24.633], [1.531, 6.389, 20.589], [5.912, 3.071, 20.93], [9.463, 8.346, 16.336], [2.689, 3.097, 23.114], [0.941, 6.939, 22.624], [4.441, 6.94, 22.624], [2.694, 9.785, 24.634], [2.702, 2.256, 21.086], [9.693, 6.981, 24.581], [7.872, 9.597, 18.4], [9.239, 8.189, 20.928], [0.941, 1.687, 22.632], [4.094, 2.585, 18.99], [2.935, 5.079, 20.769], [9.689, 3.1, 23.113], [4.627, 4.408, 19.843], [4.438, 1.688, 22.632], [6.194, 8.351, 23.105], [1.554, 6.258, 18.568], [4.443, 0.435, 24.214], [4.446, 9.467, 22.821], [2.731, 4.233, 17.093], [7.837, 9.686, 16.492], [0.941, 4.214, 22.822], [5.417, 8.242, 18.488], [5.777, 9.953, 16.505], [1.981, 9.901, 13.078], [5.944, 5.85, 20.553], [3.55, 0.745, 16.977], [2.762, 6.038, 17.077], [9.965, 5.792, 17.061], [3.225, 6.034, 13.471], [4.33, 9.707, 17.609], [1.563, 0.81, 18.96], [7.802, 6.805, 18.635], [9.298, 0.723, 20.315], [6.694, 2.637, 15.894], [3.603, 10.176, 13.566], [7.575, 5.782, 12.345], [4.274, 2.24, 14.512], [9.182, 6.363, 14.341], [8.795, 6.701, 16.09], [7.28, 3.406, 17.321], [0.871, 10.456, 14.439], [10.077, 5.768, 20.357], [10.092, 1.074, 15.403], [1.775, 0.323, 11.425], [9.743, 3.046, 21.05], [9.467, 2.576, 14.469], [5.574, 2.606, 11.973], [4.182, 10.195, 19.42]]}, "run_times": ["melt and quench of 2 cells with the learned potential PET-MAD, 64 runs (171 atoms): 2,789 to 5,677 s each on 4 vCPUs (AMD EPYC, Intel Xeon).", "r²SCAN relaxation, 128 runs (171 atoms): 146 to 1,477 s each on 16 vCPUs (AMD EPYC, Intel Xeon).", "HSE06 single point, 4 runs (171 atoms): 483 to 1,180 s each on 16 vCPUs (AMD EPYC, Intel Xeon)."]}